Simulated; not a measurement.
{"title": "GeH₄(g) → GeH₃* + H*, at the two atoms of one dimer (bare Si and bare Si) on Si(001)-2×1, with one Sn atom just under the site", "sort": "dissociative adsorption", "process": "epitaxy on Si from the vapour, or its doping, pretreatment or contamination", "equation": "GeH₄(g) → GeH₃* + H*", "surface": "Si(001)-2×1, with one Sn atom just under the site: rows of dimers, eight to a cell. It is clean. The site is the two atoms of one dimer (Si and Si), which are bare. In the equation, * marks a group on the surface.", "molecules": ["germane"], "series": [{"series": "dissociative adsorption, as a guest atom changes (reaction: GeH₄(g) → GeH₃* + H*; crystal: Si; face: (001)-2×1; cover of the other sites: none; at the two atoms of one dimer (bare Si and bare Si))", "what_changes": "a guest atom", "here": "with one Sn atom just under the site"}, {"series": "dissociative adsorption, as the reaction changes (crystal: Si; face: (001)-2×1; cover of the other sites: none; a guest atom: with one Sn atom just under the site; at the two atoms of one dimer (bare Si and bare Si))", "what_changes": "the reaction", "here": "GeH₄(g) → GeH₃* + H*"}], "method": {"slab": "The slab has 7 atomic layers, and was built at the bulk's r²SCAN+rVV10 lattice constants. Its lowest two layers are held, as is the underside's ending of H. The top's reconstruction and cover were chosen, and weren't tested against others. For this record DFT relaxed all but the 64 held atoms of the slab's 144 (SnSi₁₁₁H₃₂), in a periodic cell of 15.37 by 15.37 Å at 90° (2.36 nm²) that is 25 Å high.", "dft": "Plane-wave PAW DFT in our DFT code, with a cutoff of 510 eV (around which the plane waves fade out), the single k-point (0.25, 0.25), Gaussian smearing of 0.02 eV and a dipole correction. Each gas is one molecule in a box, at the same cutoff. Structures were converged on r²SCAN+rVV10's own forces, to 0.03 eV/Å unless a doubt says otherwise, by our optimiser, in which a learned potential only chooses the next point. Each energy is then a single point with a search for lower electronic states, magnetic ones included. The values in HSE06-D3(BJ), rev-vdW-DF2 and RPBE are such single points on r²SCAN+rVV10's structures, and not those methods' own minima or saddles. RPBE has no dispersion term, so can put a state that dispersion binds, as it does a large adsorbed molecule, far too high.", "search": "Paths were searched with the potential PET-MAD (PET-MAD-S 1.6, learned from r²SCAN without spin), with D3(BJ) added. From 2 choices of reacting atoms it relaxed 202 poses with the bonds half made, tried to climb from 16 of them to saddles, and drove the bonds from 20 other starts, and found 16 paths, repeats included. Some of those tries were on this slab with its other bare atoms of group IV capped by H, since the potential can let them catch the fragments. A saddle from there was only a first guess on the bare slab. 2 of the lowest paths were then tried in DFT. The record gives one that runs downhill from the gas if there is one, and otherwise the lowest, preferring those without side reactions. Each saddle has a negative curvature in DFT, and was followed down on both sides. A lower path, or another reaction altogether, may exist. Any barrier between the gas and the path's start wasn't searched for in DFT.", "zero_point_terms": "They are harmonic, from the vibrations of 11 atoms at and around the reacting bonds, with all the others held. Each is for r²SCAN+rVV10's own states, and needn't suit a method whose value is between others.", "warnings": "The optimiser's points go through the program's interface for dynamics, which can warn of a trajectory's energy whenever the search jumps to an unrelated structure. A real change of electronic state at a given structure shows against its single point, and is then listed as a doubt."}, "known_errors": ["This sort of step missed our check against measurements. Against 3 measured activation energies of hydrides' and HCl's sticking on Si(001) and Ge(001), with zero-point terms added and the lowest of our mechanisms for each, r²SCAN+rVV10 was off by 0.33 eV on average (98% of their mean size), and too low in each. On the same structures the error was 0.26 eV (77%) in HSE06-D3(BJ), 0.21 eV (62%) in rev-vdW-DF2, 0.19 eV (57%) in RPBE. An apparent activation energy of sticking is only a rough measure of the saddle's energy from the gas.", "In 94 random steps of this kind, a second search with two to four times the tries found a path more than 0.1 eV lower, or one with no barrier, in 6, where barriers averaged 1.0 eV. Six slower ones hadn't ended, and neither search can find a mechanism that wasn't among its routes.", "On our structures, mostly of non-metals, VASP's single points repeated 133 of r²SCAN+rVV10's barriers to 0.008 eV on average (1% of their mean size), and 159 reaction energies to 0.012 eV (1%). A finer k-mesh moved such values by under 0.01 eV on average (under 1%), and by 0.17 eV at most.", "Energies are electronic ones, extrapolated to no smearing, with no zero-point, thermal or entropy terms and no spin–orbit coupling. They hold for this slab and coverage, and the slab's size wasn't varied for this case."], "reacting_bonds": {"site_and_mechanism": "GeH₃ goes to a surface Si atom and H to the other", "bonds_to_form": ["Ge145–Si12", "H146–Si11"], "bonds_to_break": ["Ge145–H146"]}, "outcome": "One saddle was found on the path.", "values": [{"quantity": "barrier", "definition": "The energy of the saddle less that of the path's start.", "eV": {"r²SCAN+rVV10": 0.3, "HSE06-D3(BJ)": 0.3, "rev-vdW-DF2": 0.34, "RPBE": 0.37}, "agreement": "The slab's 3 methods with dispersion span 0.04 eV, or 13% of r²SCAN+rVV10's value.", "zero_point_term_to_add_eV": {"r²SCAN+rVV10": -0.02}}, {"quantity": "saddle's energy from the gas", "definition": "The energy of the saddle less that of the reactants apart. It's negative where the saddle lies below the gas's level.", "eV": {"r²SCAN+rVV10": -0.12, "HSE06-D3(BJ)": -0.19, "rev-vdW-DF2": -0.02, "RPBE": 0.35}, "agreement": "The slab's 3 methods with dispersion agree on the sign, and span 0.17 eV, or 142% of r²SCAN+rVV10's value. RPBE, without dispersion, has the opposite sign to r²SCAN+rVV10.", "zero_point_term_to_add_eV": {"r²SCAN+rVV10": 0.0}}, {"quantity": "reverse barrier", "definition": "The energy of the saddle less that of the path's end.", "eV": {"r²SCAN+rVV10": 2.27, "HSE06-D3(BJ)": 2.25, "rev-vdW-DF2": 2.12, "RPBE": 2.12}, "agreement": "The slab's 3 methods with dispersion span 0.15 eV, or 7% of r²SCAN+rVV10's value.", "zero_point_term_to_add_eV": {"r²SCAN+rVV10": -0.05}}, {"quantity": "adsorption energy", "definition": "The energy of the path's start less that of the reactants apart. It's negative where the gas binds, before it reacts. Only places near the reacting sites were searched.", "eV": {"r²SCAN+rVV10": -0.42, "HSE06-D3(BJ)": -0.49, "rev-vdW-DF2": -0.36, "RPBE": -0.02}, "agreement": "The slab's 3 methods with dispersion agree on the sign, and span 0.13 eV, or 31% of r²SCAN+rVV10's value.", "zero_point_term_to_add_eV": {"r²SCAN+rVV10": 0.03}}, {"quantity": "reaction energy", "definition": "The energy of the path's end less that of the reactants apart. It's negative where the step releases energy. The product is the minimum in which this path ends, and may not be the lowest.", "eV": {"r²SCAN+rVV10": -2.39, "HSE06-D3(BJ)": -2.44, "rev-vdW-DF2": -2.14, "RPBE": -1.77}, "agreement": "The slab's 3 methods with dispersion agree on the sign, and span 0.30 eV, or 13% of r²SCAN+rVV10's value. RPBE, without dispersion, has the same sign as r²SCAN+rVV10.", "zero_point_term_to_add_eV": {"r²SCAN+rVV10": 0.05}}], "rate_constants": {"about": "log₁₀ of rates in s⁻¹ over one saddle at one site, by harmonic transition-state theory. Each takes its method's energies, and r²SCAN+rVV10's quantum vibrations of the atoms that the zero-point terms cover, with those under 50 cm⁻¹ raised to that. The spread is that of the methods with dispersion. It isn't the whole error, since tunnelling, other paths, anharmonic motion and the other atoms' entropy are left out. None is given where a barrier is too low for the theory, or from a molecule that the method binds by under 3kT. They haven't been checked against measurements, and aren't rates of growth or etching.", "tables": [{"of": "From the gas over the saddle. It's for a free site and an ideal gas at 1 Torr, and holds while adsorbed molecules mostly desorb again. None is given where they would mostly fill the site.", "rates": [{"celsius": 400, "log10_per_second": {"r²SCAN+rVV10": 3.3, "HSE06-D3(BJ)": 3.8, "rev-vdW-DF2": 2.6, "RPBE": -0.3}, "spread_in_decades": 1.2}, {"celsius": 600, "log10_per_second": {"r²SCAN+rVV10": 3.3, "HSE06-D3(BJ)": 3.7, "rev-vdW-DF2": 2.7, "RPBE": 0.5}, "spread_in_decades": 1.0}, {"celsius": 800, "log10_per_second": {"r²SCAN+rVV10": 3.3, "HSE06-D3(BJ)": 3.6, "rev-vdW-DF2": 2.8, "RPBE": 1.0}, "spread_in_decades": 0.8}, {"celsius": 1000, "log10_per_second": {"r²SCAN+rVV10": 3.3, "HSE06-D3(BJ)": 3.6, "rev-vdW-DF2": 2.9, "RPBE": 1.4}, "spread_in_decades": 0.7}]}, {"of": "From the path's start over the saddle. The molecule can desorb instead, so this doesn't rank gases by how readily they react.", "rates": [{"celsius": 400, "log10_per_second": {"r²SCAN+rVV10": 10.1, "HSE06-D3(BJ)": 10.1, "rev-vdW-DF2": 9.8, "RPBE": null}, "spread_in_decades": 0.3}, {"celsius": 600, "log10_per_second": {"r²SCAN+rVV10": 10.6, "HSE06-D3(BJ)": 10.6, "rev-vdW-DF2": 10.4, "RPBE": null}, "spread_in_decades": 0.2}, {"celsius": 800, "log10_per_second": {"r²SCAN+rVV10": 10.9, "HSE06-D3(BJ)": 10.9, "rev-vdW-DF2": 10.7, "RPBE": null}, "spread_in_decades": 0.2}, {"celsius": 1000, "log10_per_second": {"r²SCAN+rVV10": 11.1, "HSE06-D3(BJ)": 11.1, "rev-vdW-DF2": 11.0, "RPBE": null}, "spread_in_decades": 0.1}]}, {"of": "Backwards from the path's end over the saddle.", "rates": [{"celsius": 400, "log10_per_second": {"r²SCAN+rVV10": -3.9, "HSE06-D3(BJ)": -3.8, "rev-vdW-DF2": -2.8, "RPBE": -2.8}, "spread_in_decades": 1.1}, {"celsius": 600, "log10_per_second": {"r²SCAN+rVV10": 0.0, "HSE06-D3(BJ)": 0.1, "rev-vdW-DF2": 0.8, "RPBE": 0.8}, "spread_in_decades": 0.8}, {"celsius": 800, "log10_per_second": {"r²SCAN+rVV10": 2.4, "HSE06-D3(BJ)": 2.5, "rev-vdW-DF2": 3.1, "RPBE": 3.1}, "spread_in_decades": 0.7}, {"celsius": 1000, "log10_per_second": {"r²SCAN+rVV10": 4.0, "HSE06-D3(BJ)": 4.1, "rev-vdW-DF2": 4.6, "RPBE": 4.6}, "spread_in_decades": 0.6}]}]}, "notes": ["HSE06-D3(BJ)'s values are less sure, since the program warned of the surface before the step, the path's start, the saddle and the path's end (dispersion reference change)."], "states": {"about": "All of these are r²SCAN+rVV10's, unless a key names another method. An atom's number is its place in the cell, and a bonded neighbour is any atom within about 1.3 times the sum of the covalent radii, which at a saddle can be a mere contact. Energies count from the surface before the step, with any arriving gas far away. An imaginary wavenumber is from DFT's curvature along a direction that the optimiser's model gave, so its size is a lower limit. Stiff vibrations are the harmonic ones above 1300 cm⁻¹, of the atoms around the reacting bonds alone. Bader's charges are left out where their basins were doubtful, and on a slab with covalent bonds between like atoms, where their signs can mislead. Löwdin's are on another scale, and are too positive by the electrons that their orbitals miss, as their mean shows. A slab's gap and edges are those of the whole thin slab at its k-points, surface states and underside included, so they aren't the material's own. Those points omit Γ, so they can overstate even the slab's gap, and serve only to compare states. Where a molecule has no bound empty level, its LUMO is a state of its box. The dipole is the whole cell's, and is positive where its positive end is on top.", "in_order": [{"state": "the surface before the step", "is": "a minimum", "bonded_neighbours_Å": {"Si11": "Si27 2.33, Si12 2.33, Sn23 2.53", "Si12": "Si11 2.33, Si28 2.38, Si24 2.39"}, "loewdin_charges_e": {"Si11": 0.18, "Si12": -0.12, "mean of all atoms": 0.04}, "gap_eV": {"r²SCAN+rVV10": 0.62, "HSE06-D3(BJ)": 1.0}, "band_edges_from_the_vacuum_eV": {"r²SCAN+rVV10": {"highest_filled": -5.36, "lowest_empty": -4.73}, "HSE06-D3(BJ)": {"highest_filled": -5.52, "lowest_empty": -4.52}}, "dipole_e_Å": -0.32}, {"state": "the arriving gas", "is": "a molecule of GeH₄", "lengths_Å": {"Ge145–H146": 1.52}, "stiff_vibrations_per_cm": [2165, 2175, 2176, 2176], "bonded_neighbours_Å": {"Ge145": "H146 1.52, H149 1.52, H148 1.52, H147 1.52", "H146": "Ge145 1.52"}, "loewdin_charges_e": {"Ge145": 0.39, "H146": -0.04, "mean of all atoms": 0.04}, "homo_lumo_gap_eV": {"r²SCAN+rVV10": 8.5, "HSE06-D3(BJ)": 8.66}}, {"state": "the path's start", "is": "a minimum", "energy_eV": -0.42, "lengths_Å": {"Ge145–Si12": 3.79, "H146–Si11": 1.78, "Ge145–H146": 1.61}, "stiff_vibrations_per_cm": [1747, 2160, 2202, 2223], "bonded_neighbours_Å": {"Si11": "H146 1.78, Si27 2.34, Si12 2.39, Sn23 2.56", "Si12": "Si28 2.38, Si11 2.39, Si24 2.40", "Ge145": "H149 1.51, H148 1.51, H147 1.52, H146 1.61", "H146": "Ge145 1.61, Si11 1.78"}, "loewdin_charges_e": {"Si11": 0.18, "Si12": -0.19, "Ge145": 0.52, "H146": -0.07, "mean of all atoms": 0.04}, "gap_eV": {"r²SCAN+rVV10": 0.64, "HSE06-D3(BJ)": 1.02}, "dipole_e_Å": 0.15}, {"state": "the saddle", "is": "a saddle", "energy_eV": -0.12, "lengths_Å": {"Ge145–Si12": 2.96, "H146–Si11": 1.58, "Ge145–H146": 1.86}, "angles_deg": {"H146–Ge145–Si12": 77, "Ge145–H146–Si11": 113}, "imaginary_wavenumber_per_cm": 251, "stiff_vibrations_per_cm": [1761, 2089, 2118, 2186], "bonded_neighbours_Å": {"Si11": "H146 1.58, Si27 2.34, Si12 2.39, Sn23 2.59, Ge145 2.86", "Si12": "Si28 2.36, Si24 2.39, Si11 2.39, Ge145 2.96", "Ge145": "H148 1.52, H149 1.52, H147 1.53, H146 1.86, Si11 2.86, Si12 2.96", "H146": "Si11 1.58, Ge145 1.86"}, "loewdin_charges_e": {"Si11": 0.14, "Si12": -0.17, "Ge145": 0.5, "H146": -0.03, "mean of all atoms": 0.04}, "gap_eV": {"r²SCAN+rVV10": 0.63, "HSE06-D3(BJ)": 1.0}, "dipole_e_Å": 0.05}, {"state": "the path's end", "is": "a minimum", "energy_eV": -2.39, "lengths_Å": {"Ge145–Si12": 2.37, "H146–Si11": 1.49, "Ge145–H146": 4.04}, "stiff_vibrations_per_cm": [2098, 2131, 2141, 2163], "bonded_neighbours_Å": {"Si11": "H146 1.49, Si27 2.35, Si12 2.39, Sn23 2.57", "Si12": "Si28 2.35, Si24 2.37, Si11 2.39, Ge145 2.37", "Ge145": "H148 1.53, H147 1.53, H149 1.53, Si12 2.37", "H146": "Si11 1.49"}, "loewdin_charges_e": {"Si11": 0.11, "Si12": 0.06, "Ge145": 0.27, "H146": -0.04, "mean of all atoms": 0.04}, "gap_eV": {"r²SCAN+rVV10": 0.66, "HSE06-D3(BJ)": 1.04}, "dipole_e_Å": -0.22}]}, "structures": {"about": "Positions in Å of the reacting groups and the atoms that hold them, with the vacuum along +z. The slab is periodic in its plane, so two bonded atoms may be printed a cell apart. The minima and saddles are r²SCAN+rVV10's.", "the path's start": "Si11 8.71 7.82 14.83; Si12 11.05 7.73 15.32; Sn23 7.71 5.62 14.00; Si24 11.43 5.88 13.83; Si27 7.84 9.73 13.79; Si28 11.45 9.51 13.80; Ge145 8.33 8.20 17.93; H146 7.88 8.11 16.39; H147 7.02 8.53 18.62; H148 8.87 6.82 18.25; H149 9.36 9.30 18.02", "the saddle": "Si11 8.61 7.83 14.92; Si12 10.98 7.70 15.22; Sn23 7.72 5.59 13.98; Si24 11.43 5.82 13.81; Si27 7.83 9.73 13.79; Si28 11.45 9.53 13.80; Ge145 9.41 8.49 17.59; H146 8.10 7.90 16.41; H147 8.15 9.05 18.27; H148 9.86 7.22 18.28; H149 10.40 9.64 17.46", "the path's end": "Si11 8.46 7.86 15.17; Si12 10.85 7.73 15.03; Sn23 7.73 5.69 14.01; Si24 11.42 5.81 13.78; Si27 7.84 9.69 13.83; Si28 11.44 9.59 13.73; Ge145 12.05 7.77 17.08; H146 8.04 8.00 16.59; H147 11.81 9.08 17.81; H148 11.63 6.61 17.98; H149 13.54 7.63 16.77"}, "run_times": ["relaxations with the learned potential PET-MAD and D3(BJ) (144 atoms): 39 s on 8 vCPUs (AMD EPYC).", "r²SCAN+rVV10 relaxation in our DFT code, with the learned potential PET-MAD choosing the steps, 3 runs (144 to 149 atoms): 73 to 146 s each on 16 vCPUs (AMD EPYC).", "r²SCAN+rVV10 single point in our DFT code, with a search for lower electronic states, 6 runs (144 to 149 atoms): 211 to 650 s each on 16 vCPUs (AMD EPYC, Intel Xeon).", "search for the step's paths with the learned potential PET-MAD and D3(BJ), 2 runs (149 to 163 atoms): 1,785 to 6,297 s each on 16 vCPUs (AMD EPYC).", "r²SCAN+rVV10 relaxation of a molecule in our DFT code, with the learned potential PET-MAD choosing the steps (5 atoms): 18 s on 8 vCPUs (AMD EPYC).", "r²SCAN+rVV10 single point of a molecule in our DFT code, with a search for lower electronic states (5 atoms): 19 s on 8 vCPUs (AMD EPYC).", "r²SCAN+rVV10 search for saddles and their ends in our DFT code, with the learned potential PET-MAD choosing the steps (149 atoms): 989 s on 16 vCPUs (AMD EPYC).", "rev-vdW-DF2 single point of a molecule in our DFT code, with a search for lower electronic states (5 atoms): 11 s on 8 vCPUs (AMD EPYC).", "RPBE single point of a molecule in our DFT code, with a search for lower electronic states (5 atoms): 6 s on 8 vCPUs (AMD EPYC).", "HSE06-D3(BJ) single point of a molecule in our DFT code, with a search for lower electronic states (5 atoms): 16 s on 8 vCPUs (AMD EPYC).", "rev-vdW-DF2 single point in our DFT code, with a search for lower electronic states (144 atoms): 106 s on 16 vCPUs (AMD EPYC).", "RPBE single point in our DFT code, with a search for lower electronic states (144 atoms): 82 s on 16 vCPUs (Intel Xeon).", "HSE06-D3(BJ) single point in our DFT code, with a search for lower electronic states (144 atoms): 20 s on one H200.", "rev-vdW-DF2 single points on 3 structures in our DFT code, with a search for lower electronic states (149 atoms): 294 s on 16 vCPUs (Intel Xeon).", "RPBE single points on 3 structures in our DFT code, with a search for lower electronic states (149 atoms): 260 s on 16 vCPUs (Intel Xeon).", "HSE06-D3(BJ) single points on 3 structures in our DFT code, with a search for lower electronic states (149 atoms): 69 s on one H200.", "r²SCAN+rVV10 force constants by finite differences in our DFT code, 4 runs (144 to 149 atoms): 636 to 1,125 s each on 16 vCPUs (AMD EPYC, Intel Xeon).", "r²SCAN+rVV10 force constants by finite differences in our DFT code (5 atoms): 53 s on 8 vCPUs (AMD EPYC)."]}